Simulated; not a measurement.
{"formula": "CsBi3Se5", "space_group": "Pnma", "property": "refractive index and optical absorption", "method": {"name": "r²SCAN with spin–orbit coupling, by independent particles, with the shift that would give HSE06's gap without the coupling, and without excitons, local fields or phonons", "program": "dft", "known_error": "In our tests it missed 15 measured gaps of compounds of Tl, Pb or Bi by 0.4 eV on average, mostly too low, and eight refractive indices were 4% too high."}, "notes": ["Each transition is smeared by 0.1 eV, which limits how well an onset is placed.", "The remaining notes are on the crystal's structure and ground state.", "Without spin–orbit coupling, the gap in r²SCAN+rVV10 of a compound of Pb, Bi or Po can be far wider than the real one, as it is in PbTe and Bi₂Te₃.", "With spin–orbit coupling a gap in r²SCAN+rVV10 is usually too narrow, so it needn't be nearer the real one than the gap without."], "caution": "The crystal's structure or ground state is in some doubt; see the notes after the results.", "structure": {"cell": {"a": 22.584, "b": 4.148, "c": 12.421}, "sites": [["Cs", "4c", 0.2124, 0.25, 0.0108], ["Bi", "4c", 0.0252, 0.25, 0.1369], ["Bi", "4c", 0.1237, 0.25, 0.6968], ["Bi", "4c", 0.4254, 0.25, 0.9078], ["Se", "4c", 0.0623, 0.25, 0.9151], ["Se", "4c", 0.1558, 0.25, 0.4733], ["Se", "4c", 0.3004, 0.25, 0.2541], ["Se", "4c", 0.387, 0.25, 0.695], ["Se", "4c", 0.4805, 0.25, 0.1392]], "relaxed_in": "r²SCAN+rVV10", "starting_structure": "a measured one from the Crystallography Open Database"}, "values": {"refractive_index_at_long_wavelengths": 3.69, "electronic_permittivity": 13.6, "refractive_index_at_589_nm": 4.51, "refractive_index_at_589_nm_by_polarisation": {"along a": 4.22, "along b": 4.57, "along c": 4.79}, "birefringence_at_long_wavelengths": 0.64, "birefringence_at_589_nm": 0.573, "abbe_number": null, "onset_of_direct_absorption_at_1_per_μm_eV": 1.04, "onset_above_band_gap_eV": 0.11, "onset_of_direct_absorption_at_10_per_μm_eV": 1.62, "direct_absorption_at_589_nm_per_μm": 39, "efficiency_of_an_ideal_solar_cell_0.5_μm_thick_by_direct_absorption_percent": 26.9}, "ground_state": {"method": "r²SCAN+rVV10", "program": "dft", "energy_above_hull_meV_per_atom": 0, "magnetic_order": "none"}, "notes_on_the_results": {"notes": ["Every transition is moved up by 0.22 eV, which without the coupling would make the least direct gap 1.62 eV, as in HSE06. The coupling narrows r²SCAN's least direct gap by 0.58 eV, to 0.82 eV, which the shift makes 1.04 eV. It narrows r²SCAN's band gap by 0.56 eV, and the same change turns the 1.49 eV in HSE06 into 0.93 eV.", "Some polarisation reaches 1 per μm at 1.04 eV, and at 1.15 eV all of them do, a spread of 0.11 eV. By axis, it is first reached at 1.15 eV along a, 1.08 eV along b and 1.04 eV along c.", "Up to 8 eV, the mean ε₂, smoothed by 0.1 eV, has a peak of 17 at 2.6 eV.", "Light of 589 nm lies above the direct gap, so the index there is the real part of a complex one, which we haven't tested and which can change fast with the wavelength. The mean index doesn't rise from 656 nm to 486, where it is 4.80 and 3.95, so it has no Abbe number.", "Sunlight (AM1.5G) offers 51.8 mA/cm² above the band gap of 0.93 eV, of which a film 500 nm thick on a mirror, with no reflection at its front, absorbs 45.7 by direct transitions. With only the radiative loss of a perfect absorber with that gap, a film's efficiency would be 26.9%.", "Without the coupling, by the same functional and shift, absorption would reach 1 per μm at 1.64 eV, which is 0.15 eV above its band gap of 1.49 eV; the spread between polarisations would be 0.48 eV; at 589 nm the absorption would be 6.9 per μm and the index 4.40; a film's efficiency would be 25.9%.", "The remaining notes are on the crystal's structure and ground state.", "The ground state's band edges weren't searched for again with spin–orbit coupling, so its gap with that may be too wide."]}, "run_times": {"this_property": ["r²SCAN single point (36 atoms, 10 k-points): 27 s on 4 vCPUs (AMD EPYC).", "r²SCAN single point (36 atoms, 42 k-points): 28 s on 16 vCPUs (AMD EPYC).", "r²SCAN single point with band energies, 6 runs (36 atoms, 10 k-points): from 14 s (bands at 6 k-points) to 98 s (bands at 50 k-points) on 16 vCPUs, summing to 5.2 min.", "HSE06 single point with band energies (36 atoms, 6 k-points, bands at 8 k-points): 85 s on 32 vCPUs (AMD EPYC).", "r²SCAN+SOC single point with band energies (36 atoms, 10 k-points, with a search for the band edges over many further k-points): 68 s on 16 vCPUs (AMD EPYC).", "r²SCAN+SOC single point with independent-particle optics (36 atoms, 24 k-points, 192-point k-mesh for the optics, 936 bands): 23 min on 16 vCPUs (AMD EPYC).", "r²SCAN single point with independent-particle optics (36 atoms, 24 k-points, 192-point k-mesh for the optics, 468 bands): 2.3 min on 16 vCPUs (AMD EPYC).", "r²SCAN single point with independent-particle optics (36 atoms, 16 k-points, 8-point k-mesh for the optics, 468 bands, k·p interpolation between the k-points): 13 min on 4 vCPUs (Intel Xeon).", "Together these used 10 vCPU-hours."]}}